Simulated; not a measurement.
{"material": "YH₂ on AlN(0001)", "family": "contacts to nitride semiconductors", "design": {"semiconductor": "AlN", "face": "(0001)", "contact": "YH2"}, "name": "YH₂ on AlN(0001)", "semiconductor": "AlN", "semiconductor_face": "(0001)", "contact": "YH2", "contact_structure": "relaxed from COD 9009050", "contact_space_group": "Fm-3m", "spin": "none, so any magnetic order is left out", "terminating_element": null, "segregated_element": null, "method": "Periodic cells of alternating semiconductor and contact, each with two interfaces and its own orientation of the contact, which takes the strain. The learned potential PET-MAD chose each cell's endings and arrangement. Our DFT code then relaxed all but the semiconductor's middle in r²SCAN (PAW, 480 eV). A barrier joins r²SCAN's Fermi level to the bulk's HSE06 band edges through the electrostatic potential in that middle, with spin–orbit coupling in the valence edge. It is the named face's, and the interface energy is the mean of that face's and the opposite one's. The interface energy is against the bulk semiconductor and the strained contact, whose strain energy is the learned potential's, at the chemical potentials given, which are in the middle of any range that is left free, and against the pure element for any added atoms. That with no reservoir has each cell at the potentials that favour it least, of those that the two crystals allow. A relaxation has settled once its forces are under 0.12 eV/Å and the next step promises under 0.03 eV, or once they are under 0.35 eV/Å and two steps have gained under 0.03 eV.", "check_against_measurements": {"summary": "This method failed its comparison with measurements on such contacts. Against published electron barriers of 13 contacts on GaN and AlN, it was 1.16 eV off (root mean square), though studies of n-type and p-type layers differ by more than that among themselves. Within one study, the difference between two contacts was 1.00 eV off, which is worse than the 0.42 eV of predicting none. AlGaN₂, BN, most compounds and interface energies are unchecked. That comparison came before the search was made to favour stoichiometric faces, and a rerun of most of its cases was still worse than predicting none. The calculated gaps of GaN and AlN are 3.15 and 5.61 eV, against a measured 3.43 (Liu et al., MRS Proceedings) and 6.02 (Physical Review B 82, 075208, 2010). So these values are this method's, and aren't known to be a real contact's.", "properties": {}}, "notes": ["with one cell, the barrier is that of the arrangement found, and another search could give a different one", "on this polar face the barrier is rough, as the potential's slope in the semiconductor's middle is followed in a straight line to the face", "every interface is clean and at 0 K; the search lets the outer 3 to 4 Å of each crystal mix, which for a reactive metal can take up most or all of the contact, as that may be only 11 Å thick", "the search is short and can miss the lowest arrangement, and the barriers have no image lowering or band bending", "the k-mesh is shifted to leave out the zone's centre, so states at a band's very edge aren't sampled; a negative barrier means that the Fermi level lies in the band, and its size is rough", "VASP supplied the band edges' small steps from the k-mesh to the true extrema, and the spin–orbit shift", "in choosing the cells, any more or less N than a stoichiometric face has was priced at whichever end of the semiconductor's range of chemical potentials favours it least", "the search could add or remove outer atoms, so the element that meets the contact needn't be the one that usually ends this face"], "electron_barrier_eV": 1.41, "hole_barrier_eV": 4.2, "hse06_band_gap_eV": 5.61, "interface_energy_J_per_m2": 1.39, "interface_energy_with_no_reservoir_J_per_m2": 1.39, "values_are": "means over the cells", "cells_without_a_result": 0, "barrier_standard_error_eV": 0.27, "barrier_standard_error_is": "from the 0.27 eV by which such a contact's cells usually scatter", "chemical_potentials_against_the_elements_eV": {"Al": -1.63, "N": -1.63, "Y": -1.22, "H": -0.61}, "cells": [{"contact_face": "(100)", "contact_strains_percent": [3.4, -0.5], "area_angstrom2": 41.8, "formula": "H30Al45N45Y15", "electron_barrier_eV": 1.41, "hole_barrier_eV": 4.2, "interface_energy_J_per_m2": 1.39, "rough_electron_barrier_at_the_opposite_face_eV": 2.32, "k_mesh": [6, 4, 1], "largest_force_eV_per_angstrom": 0.086, "relaxation_settled": true, "thickest_mixed_layer_angstrom": 0.0, "contact_atoms": 45, "contact_atoms_over_3.6_angstrom_from_the_semiconductors": 27, "structure_from_the_learned_potential": {"lattice_angstrom": [[0.0, 5.38, 0.0], [-7.765, -2.69, 0.0], [2.608, 1.876, 35.63]], "species": ["Y", "Y", "Y", "H", "H", "H", "H", "H", "H", "Y", "Y", "Y", "N", "N", "N", "N", "N", "Al", "Al", "Al", "Al", "Al", "N", "N", "N", "N", "N", "Al", "Al", "Al", "Al", "Al", "N", "N", "N", "N", "N", "Al", "Al", "Al", "Al", "Al", "N", "N", "N", "N", "N", "Al", "Al", "Al", "Al", "Al", "N", "N", "N", "N", "N", "Al", "Al", "Al", "Al", "Al", "N", "N", "N", "N", "N", "Al", "Al", "Al", "Al", "Al", "N", "N", "N", "N", "N", "Al", "Al", "Al", "Al", "Al", "N", "N", "N", "N", "N", "Al", "Al", "Al", "Al", "Al", "N", "N", "N", "N", "N", "Al", "Al", "Al", "Al", "Al", "H", "H", "H", "H", "H", "H", "Y", "Y", "Y", "H", "H", "H", "H", "H", "H", "Y", "Y", "Y", "H", "H", "H", "H", "H", "H", "Y", "Y", "Y", "H", "H", "H", "H", "H", "H"], "cartesian_positions_angstrom": [[-7.253, -1.622, -14.78], [-2.09, 3.758, -14.779], [-4.671, 1.096, -14.753], [-0.79, 2.392, -13.488], [-0.787, 5.082, -13.484], [-5.988, -0.244, -13.472], [-3.357, -0.245, -13.47], [-3.359, 2.409, -13.364], [-5.982, 2.407, -13.365], [-4.672, -1.528, -12.251], [-1.97, 0.99, -12.172], [-7.364, 0.985, -12.172], [-1.527, 2.615, -10.424], [-0.029, 5.304, -10.423], [-6.189, 0.013, -10.359], [-3.131, 0.017, -10.354], [-4.66, 2.782, -10.225], [-7.734, -0.963, -9.721], [-1.587, 4.418, -9.72], [-6.181, 1.826, -9.649], [-3.139, 1.829, -9.645], [-4.66, -0.81, -9.552], [-7.758, -0.914, -7.829], [-1.56, 4.465, -7.828], [-6.216, 1.795, -7.782], [-3.101, 1.796, -7.78], [-4.659, -0.873, -7.716], [-0.012, 5.372, -7.18], [-1.541, 2.682, -7.179], [-4.66, 2.692, -7.151], [-6.232, 0.004, -7.149], [-3.087, 0.004, -7.148], [-6.222, -0.0, -5.276], [-3.097, -0.0, -5.276], [-4.659, 2.686, -5.276], [-0.005, -0.0, -5.297], [-1.548, 2.689, -5.296], [-0.004, 1.79, -4.668], [-4.659, -0.895, -4.672], [-6.216, 1.794, -4.669], [-1.549, 4.48, -4.668], [-3.102, 1.794, -4.669], [0.0, 1.793, -2.781], [-4.659, -0.897, -2.781], [-6.212, 1.793, -2.781], [-1.553, 4.483, -2.781], [-3.106, 1.793, -2.781], [-6.212, 0.0, -2.193], [-3.106, 0.0, -2.193], [-4.659, 2.69, -2.193], [0.0, 0.0, -2.193], [-1.553, 2.69, -2.193], [-6.212, 0.0, -0.294], [-3.106, 0.0, -0.294], [-4.659, 2.69, -0.294], [0.0, 0.0, -0.294], [-1.553, 2.69, -0.294], [0.0, 1.793, 0.294], [-4.659, -0.897, 0.294], [-6.212, 1.793, 0.294], [-1.553, 4.483, 0.294], [-3.106, 1.793, 0.294], [0.0, 1.793, 2.193], [-4.659, -0.897, 2.193], [-6.212, 1.793, 2.193], [-1.553, 4.483, 2.193], [-3.106, 1.793, 2.193], [-6.212, 0.0, 2.781], [-3.106, 0.0, 2.781], [-4.659, 2.69, 2.781], [0.0, 0.0, 2.781], [-1.553, 2.69, 2.781], [-6.21, 0.0, 4.696], [-3.108, 0.0, 4.697], [-4.659, 2.69, 4.697], [0.001, -0.001, 4.702], [-1.554, 2.688, 4.702], [0.004, 1.795, 5.252], [-4.659, -0.897, 5.254], [-6.208, 1.791, 5.255], [-1.556, 4.484, 5.251], [-3.11, 1.791, 5.254], [-4.658, -0.896, 7.182], [-1.556, 4.486, 7.181], [-7.759, -0.894, 7.181], [-3.117, 1.79, 7.187], [-6.199, 1.79, 7.187], [-1.558, 2.686, 7.696], [-7.757, 2.687, 7.697], [-3.112, -0.003, 7.73], [-4.658, 2.703, 7.732], [-6.204, -0.003, 7.732], [-1.569, 2.676, 9.628], [-7.747, 2.677, 9.63], [-3.1, -0.006, 9.686], [-6.215, -0.006, 9.689], [-4.658, 2.706, 9.705], [-1.523, 4.452, 10.144], [-0.029, 1.763, 10.149], [-3.106, 1.792, 10.169], [-6.211, 1.792, 10.172], [-4.658, -0.897, 10.339], [-1.097, 4.291, 11.817], [-0.472, 1.607, 11.817], [-3.219, 1.718, 11.889], [-6.101, 1.714, 11.891], [-3.582, -1.079, 11.907], [-5.775, -1.1, 11.912], [-7.196, 0.256, 13.186], [-2.119, 0.261, 13.185], [-4.661, 2.957, 13.189], [-0.774, 4.304, 14.38], [-0.78, 1.615, 14.381], [-3.368, 1.606, 14.435], [-5.951, 1.604, 14.436], [-3.365, -1.08, 14.431], [-5.952, -1.082, 14.436], [-7.253, -2.429, 15.727], [-4.656, 0.264, 15.745], [-2.063, 2.953, 15.725], [-3.357, -1.084, 17.012], [-0.776, 1.609, 17.004], [-5.954, 1.613, 17.011], [-5.955, -1.086, 17.01], [-3.358, 1.614, 17.013], [-0.776, 4.299, 17.006], [-7.244, 0.26, 18.296], [-4.654, 2.95, 18.297], [-2.065, 0.266, 18.3], [-3.356, 1.62, 19.587], [-0.772, 4.295, 19.592], [-5.951, -1.088, 19.581], [-5.947, 1.601, 19.582], [-3.358, -1.086, 19.593], [-0.774, 1.62, 19.588]]}, "structure_relaxed_in_r2scan": {"lattice_angstrom": [[0.0, 5.38, 0.0], [-7.765, -2.69, 0.0], [2.599, 1.824, 35.65]], "species": ["Y", "Y", "Y", "H", "H", "H", "H", "H", "H", "Y", "Y", "Y", "N", "N", "N", "N", "N", "Al", "Al", "Al", "Al", "Al", "N", "N", "N", "N", "N", "Al", "Al", "Al", "Al", "Al", "N", "N", "N", "N", "N", "Al", "Al", "Al", "Al", "Al", "N", "N", "N", "N", "N", "Al", "Al", "Al", "Al", "Al", "N", "N", "N", "N", "N", "Al", "Al", "Al", "Al", "Al", "N", "N", "N", "N", "N", "Al", "Al", "Al", "Al", "Al", "N", "N", "N", "N", "N", "Al", "Al", "Al", "Al", "Al", "N", "N", "N", "N", "N", "Al", "Al", "Al", "Al", "Al", "N", "N", "N", "N", "N", "Al", "Al", "Al", "Al", "Al", "H", "H", "H", "H", "H", "H", "Y", "Y", "Y", "H", "H", "H", "H", "H", "H", "Y", "Y", "Y", "H", "H", "H", "H", "H", "H", "Y", "Y", "Y", "H", "H", "H", "H", "H", "H"], "cartesian_positions_angstrom": [[-7.248, -1.578, -14.786], [-2.089, 3.802, -14.781], [-4.669, 1.13, -14.762], [-0.783, 2.441, -13.469], [-0.787, 5.13, -13.466], [-5.989, -0.206, -13.444], [-3.349, -0.206, -13.445], [-3.36, 2.441, -13.351], [-5.976, 2.441, -13.359], [-4.67, -1.499, -12.26], [-1.98, 1.055, -12.206], [-7.353, 1.054, -12.206], [-1.531, 2.615, -10.343], [-0.023, 5.304, -10.343], [-6.193, 0.015, -10.31], [-3.125, 0.018, -10.304], [-4.659, 2.78, -10.179], [-7.735, -0.958, -9.722], [-1.584, 4.422, -9.721], [-6.179, 1.82, -9.643], [-3.139, 1.821, -9.64], [-4.659, -0.812, -9.554], [-7.756, -0.914, -7.79], [-1.562, 4.466, -7.789], [-6.214, 1.793, -7.746], [-3.104, 1.794, -7.744], [-4.659, -0.872, -7.692], [-0.012, 5.371, -7.191], [-1.54, 2.681, -7.191], [-4.659, 2.693, -7.165], [-6.231, 0.003, -7.158], [-3.087, 0.003, -7.158], [-6.22, 0.0, -5.26], [-3.098, 0.0, -5.26], [-4.659, 2.688, -5.263], [-0.004, -0.001, -5.279], [-1.548, 2.689, -5.279], [-0.004, 1.789, -4.683], [-4.659, -0.895, -4.687], [-6.216, 1.795, -4.685], [-1.55, 4.479, -4.683], [-3.102, 1.795, -4.685], [0.0, 1.793, -2.781], [-4.659, -0.897, -2.781], [-6.212, 1.793, -2.781], [-1.553, 4.483, -2.781], [-3.106, 1.793, -2.781], [-6.212, 0.0, -2.193], [-3.106, 0.0, -2.193], [-4.659, 2.69, -2.193], [0.0, 0.0, -2.193], [-1.553, 2.69, -2.193], [-6.212, 0.0, -0.294], [-3.106, 0.0, -0.294], [-4.659, 2.69, -0.294], [0.0, 0.0, -0.294], [-1.553, 2.69, -0.294], [0.0, 1.793, 0.294], [-4.659, -0.897, 0.294], [-6.212, 1.793, 0.294], [-1.553, 4.483, 0.294], [-3.106, 1.793, 0.294], [0.0, 1.793, 2.193], [-4.659, -0.897, 2.193], [-6.212, 1.793, 2.193], [-1.553, 4.483, 2.193], [-3.106, 1.793, 2.193], [-6.212, 0.0, 2.781], [-3.106, 0.0, 2.781], [-4.659, 2.69, 2.781], [0.0, 0.0, 2.781], [-1.553, 2.69, 2.781], [-6.21, 0.002, 4.682], [-3.108, 0.002, 4.682], [-4.659, 2.691, 4.682], [0.001, 0.0, 4.687], [-1.554, 2.69, 4.687], [0.004, 1.796, 5.267], [-4.659, -0.896, 5.27], [-6.207, 1.793, 5.271], [-1.556, 4.486, 5.267], [-3.111, 1.793, 5.272], [-4.659, -0.895, 7.173], [-1.557, 4.488, 7.171], [-7.76, -0.891, 7.17], [-3.116, 1.792, 7.177], [-6.202, 1.792, 7.177], [-1.558, 2.69, 7.735], [-7.759, 2.69, 7.735], [-3.114, -0.002, 7.771], [-4.659, 2.704, 7.775], [-6.203, -0.002, 7.771], [-1.566, 2.679, 9.631], [-7.751, 2.679, 9.631], [-3.107, -0.007, 9.681], [-6.21, -0.007, 9.681], [-4.659, 2.696, 9.694], [-1.532, 4.455, 10.205], [-0.02, 1.765, 10.208], [-3.107, 1.787, 10.214], [-6.211, 1.787, 10.215], [-4.659, -0.913, 10.42], [-1.07, 4.309, 11.835], [-0.491, 1.618, 11.837], [-3.21, 1.687, 11.898], [-6.111, 1.685, 11.899], [-3.533, -1.162, 11.868], [-5.796, -1.167, 11.869], [-7.197, 0.237, 13.245], [-2.123, 0.24, 13.245], [-4.66, 2.948, 13.232], [-0.78, 4.28, 14.411], [-0.775, 1.589, 14.415], [-3.364, 1.599, 14.458], [-5.955, 1.597, 14.46], [-3.37, -1.102, 14.459], [-5.951, -1.104, 14.456], [-7.253, -2.444, 15.751], [-4.66, 0.252, 15.764], [-2.066, 2.937, 15.749], [-3.359, -1.098, 17.042], [-0.779, 1.591, 17.041], [-5.957, 1.597, 17.042], [-5.958, -1.098, 17.048], [-3.36, 1.598, 17.052], [-0.777, 4.283, 17.051], [-7.247, 0.246, 18.322], [-4.657, 2.937, 18.318], [-2.07, 0.25, 18.325], [-3.36, 1.606, 19.592], [-0.779, 4.28, 19.593], [-5.956, -1.102, 19.588], [-5.951, 1.59, 19.597], [-3.36, -1.101, 19.602], [-0.781, 1.604, 19.601]]}}], "run_times": ["structure search with the learned potential PET-MAD, 2 runs (112 to 135 atoms): 497 to 567 s each on 16 vCPUs (Intel Xeon).", "r²SCAN relaxation in our DFT code (135 atoms): 106 s on 16 vCPUs (AMD EPYC).", "r²SCAN single point in our DFT code (135 atoms): 162 s on 16 vCPUs (AMD EPYC)."]}